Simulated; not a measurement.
{"formula": "Ta3P6TeO24", "space_group": "R3", "property": "relaxed structure and formation energy", "method": {"name": "r²SCAN", "program": "dft", "known_error": "On oxides and halides in our tests, it missed measured formation enthalpies by 0.07 eV per atom and volumes by 1% on average. Its competing phases and elements may have used any of our builds. Put on one zero, their energies agreed within 0.13 meV per atom in nine of ten, but about one magnetic run in fifty ended in another state."}, "notes": ["A learned potential took the relaxation's first steps, and DFT finished it. No distortion of lower symmetry was looked for, except any that an order of spins or orbitals brings, so the crystal may be unstable against one.", "The values with spin–orbit coupling rest on a further run, with no atom moved and the spins started along c. All the others leave it out.", "The hull is built from a list of measured and predicted phases of these elements, in the same method. Most of those were relaxed by a learned potential and then loosely by DFT, which in a few left the potential's cell as it was.", "In our tests the cohesive energies of 22 transition metals missed by 0.4 eV per atom on average, and a compound carries its elements' errors in proportion.", "A label such as Ta1 counts that element's sites, in the structure's order.", "Our list of phases has no other structure of this formula, so none was compared.", "The magnetic orders were compared without spin–orbit coupling, which is strong on Ta, and can change which is lowest.", "r²SCAN can choose the wrong magnetic order, or give one to a crystal that really has none."], "caution": "Some of these results are doubtful; see the notes after them.", "values": {"formation_energy_eV_per_atom": -2.461, "energy_above_hull_meV_per_atom": 23, "cohesive_energy_eV_per_atom": 5.83, "band_gap_eV": 0.22, "gap_is_direct": true, "least_direct_gap_eV": 0.22, "density_g_per_cm3": 4.19, "volume_Å3_per_atom": 14.47, "magnetic_order": "ferromagnetic", "kind_of_order_is_decided_in_this_method": true, "net_moment_μB_per_formula_unit": 1.0, "formation_energy_with_spin_orbit_eV_per_atom": -2.457, "band_gap_with_spin_orbit_eV": 0.17, "dimensions_of_bonding": 3, "is_polar": true, "nearest_neighbours_Å": {"P–O": 1.51, "Ta–O": 1.94, "Te–O": 2.08}, "neighbours": {"Ta1": "6 O (3 at 2.02 and 3 at 2.03 Å) [TaO₆ octahedron, angles 85 to 95°]", "Ta2 and Ta3": "6 O at 1.94 to 1.99 Å [TaO₆ octahedron, angles 87 to 93°]", "P1 and P2": "4 O at 1.51 to 1.55 Å", "Te": "6 O (3 at 2.08 and 3 at 2.20 Å) [TeO₆ octahedron, angles 87 to 95°]", "O1, O2, O3, O5, O6 and O8": "1 P at 1.52 to 1.55 Å and 1 Ta at 1.94 to 2.03 Å (P–O–Ta 143 to 159°)", "O4 and O7": "1 P at 1.51 to 1.54 Å and 1 Te at 2.08 to 2.20 Å (P–O–Te 142 to 145°)"}, "lowest_mixture_of_other_formulas": [{"formula": "TaO(PO4)", "space_group": "Pnma", "share_of_atoms": 0.618, "formation_energy_eV_per_atom": -2.812, "structure_is_from": "the Materials Project"}, {"formula": "P2TeO7", "space_group": "P-1", "share_of_atoms": 0.221, "formation_energy_eV_per_atom": -1.905, "structure_is_from": "our own calculations"}, {"formula": "P2O5", "space_group": "Pnma", "share_of_atoms": 0.154, "formation_energy_eV_per_atom": -2.118, "structure_is_from": "the Materials Project"}, {"formula": "Te", "share_of_atoms": 0.007}], "energy_above_that_mixture_meV_per_atom": 23}, "structure": {"cell": {"a": 8.737, "c": 22.33}, "sites": [["Ta", "3a", 0, 0, 0], ["Ta", "3a", 0, 0, 0.2149], ["Ta", "3a", 0, 0, 0.4973], ["P", "9b", -0.0028, 0.7161, 0.6065], ["P", "9b", 0.0158, 0.2831, 0.1053], ["Te", "3a", 0, 0, 0.7129], ["O", "9b", 0.0199, 0.1893, 0.163], ["O", "9b", 0.0134, 0.8234, 0.5499], ["O", "9b", 0.0723, 0.2157, 0.0514], ["O", "9b", 0.0759, 0.2419, 0.7649], ["O", "9b", 0.1459, 0.6701, 0.9298], ["O", "9b", 0.156, 0.4799, 0.114], ["O", "9b", 0.1863, 0.7382, 0.3249], ["O", "9b", 0.1747, 0.7301, 0.6192]], "relaxed_in": "r²SCAN", "before_relaxation": {"source": "a guess, made by putting other elements into another crystal's structure, and relaxing or resizing it with learned potentials", "space_group": "R3", "cell": {"a": 8.73, "c": 22.406}, "sites": [["Ta", "3a", 0, 0, 0], ["Ta", "3a", 0, 0, 0.216], ["Ta", "3a", 0, 0, 0.4979], ["P", "9b", 0.0008, 0.7158, 0.6063], ["P", "9b", 0.0145, 0.2829, 0.1071], ["Te", "3a", 0, 0, 0.7144], ["O", "9b", 0.0181, 0.1876, 0.164], ["O", "9b", 0.0224, 0.8275, 0.5507], ["O", "9b", 0.0586, 0.2046, 0.0526], ["O", "9b", 0.0646, 0.2333, 0.7692], ["O", "9b", 0.1462, 0.6754, 0.9287], ["O", "9b", 0.1645, 0.476, 0.1138], ["O", "9b", 0.1744, 0.7313, 0.3261], ["O", "9b", 0.1792, 0.7251, 0.619]]}}, "notes_on_the_results": {"notes": ["Through its 6 O, each Ta shares corners with 6 P. Through its 4 O, each P shares corners with 3 Ta and 1 Te. Through its 6 O, Te shares corners with 6 P.", "The formation energy is relative to bcc Ta, black P (measured enthalpies usually start from red P or else from white P, which lies higher), trigonal Te and O₂ molecules.", "The relaxed crystal is itself among the listed phases, one built by analogy with a form of Ta₃SbP₆O₂₄.", "The band gap is direct, at a point near k = (0.33, −0.17, 0.17). Both edges of the gap belong to the majority spin. Here k is in the reciprocal axes of the conventional cell.", "Spin–orbit coupling changes the gap by at most a third, and on average narrows the direct gaps by under a third of the least one, so the bands are taken not to be inverted by it.", "Without a U, the gap in r²SCAN of a compound with moments on an open d shell can be several times too narrow."]}, "run_times": {"relaxation_and_ground_state": ["The learned potential PET-MAD, first guess at the structure, which DFT may not use (34 atoms): 17 s on 4 vCPUs (AMD EPYC).", "r²SCAN single point, 13 runs: from 10 s (34 atoms, 50 k-points, light settings) to 3.3 min (136 atoms, 16 k-points, spin-polarised, light settings) on 16 vCPUs (AMD EPYC), summing to 12 min.", "r²SCAN relaxation, 3 runs (34 atoms): from 29 s (98 k-points, 3 steps) to 2.0 min (98 k-points, spin-polarised, 12 steps) on 16 vCPUs (AMD EPYC), summing to 3.0 min.", "r²SCAN single point with band energies, 3 runs (34 atoms, spin-polarised): from 25 s (3×3×3 k-mesh, bands at 14 k-points) to 67 s (98 k-points, bands at 42 k-points) on 16 vCPUs (AMD EPYC), summing to 2.5 min.", "r²SCAN+SOC single point with band energies, 2 runs (34 atoms, 3×3×3 k-mesh): 4.8 min (bands at 14 k-points) and 54 min (with a search for the band edges over many further k-points) on 16 vCPUs (AMD EPYC).", "Together these used 20 vCPU-hours."]}}